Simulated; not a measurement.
{"series": "Adatoms on Cu(100) with Zr in a quarter of its top layer", "what_changes": "the adatom", "about": "These values are gathered from the members' own records, and the series may have further members that aren't given here. A pair of members is compared in the methods that have both. The methods disagree on it if two put it in opposite orders, each by more than any stated margin, and it's otherwise too close to tell if one is within that margin. Signs are counted likewise. A percentage is null where the mean size is within the margin. Agreement between methods doesn't show that they're right.", "quantities": [{"quantity": "adsorption energy, in eV", "methods_and_checks": ["Plane-wave PAW in the DFT code. Sites and paths were searched on a learned potential that was corrected to each member's first method, and were converged in every semilocal one, while any hybrid's values are single points. An adsorption energy is from the clean slab and the free atom, and is negative where the atom binds. Against 26 measured adsorption energies of metal atoms, nearly all on metals, r²SCAN+rVV10's median error is 26% (0.53 eV; always guessing the measured median gives 15%), and it binds too strongly in 21. That misses our mark of 10%."], "members": [{"member": "Co", "note": "Its own record lists a doubt, and the adatom is only metastable on the surface. A rearranged structure has an adsorption energy of -4.88 eV in r²SCAN+rVV10. In r²SCAN+rVV10, PBEsol and RPBE its slab has a lower, reconstructed top layer, from which any adsorption energy counts.", "r²SCAN+rVV10": -3.851, "PBEsol": -4.64, "RPBE": -3.395}, {"member": "Cu", "note": "Its own record lists a doubt, and the adatom is only metastable on the surface. In r²SCAN+rVV10, PBEsol and RPBE its slab has a lower, reconstructed top layer, from which any adsorption energy counts.", "r²SCAN+rVV10": -3.742, "PBEsol": -3.683, "RPBE": -2.844}, {"member": "Mo", "note": "Its own record lists a doubt, and the adatom is only metastable on the surface.", "r²SCAN+rVV10": -3.251, "PBEsol": -4.358, "RPBE": -3.165}, {"member": "Ru", "note": "Its own record lists a doubt, and the adatom is only metastable on the surface. In r²SCAN+rVV10 its slab has a lower, reconstructed top layer, from which any adsorption energy counts.", "r²SCAN+rVV10": -5.47, "PBEsol": -6.455, "RPBE": -5.076}], "agreement": {"margin": 0.02, "all methods": {"on_each_member's_sign": {"agree": 4, "disagree": 0}, "on_each_pair's_order": {"agree": 5, "disagree": 1}}, "PBEsol against r²SCAN+rVV10": {"on_each_member's_sign": {"agree": 4, "disagree": 0}, "on_each_pair's_order": {"agree": 5, "disagree": 1}, "mean_difference": -0.705, "mean_absolute_difference_as_percent_of_the_mean_size": 18.0, "mean_absolute_difference_in_changes_between_members_as_percent_of_their_mean_size": 54.6}, "RPBE against r²SCAN+rVV10": {"on_each_member's_sign": {"agree": 4, "disagree": 0}, "on_each_pair's_order": {"agree": 5, "disagree": 1}, "mean_difference": 0.459, "mean_absolute_difference_as_percent_of_the_mean_size": 11.2, "mean_absolute_difference_in_changes_between_members_as_percent_of_their_mean_size": 36.9}}}, {"quantity": "barrier for exchange with a surface atom, in eV", "methods_and_checks": ["Plane-wave PAW in the DFT code. Sites and paths were searched on a learned potential that was corrected to each member's first method, and were converged in every semilocal one, while any hybrid's values are single points. In an exchange the adatom takes a surface atom's place, and that atom becomes the adatom. On flat faces, mostly of metals, r²SCAN+rVV10's barriers have a median error of 26% against 87 measurements, which misses our mark of 20%. No strained, capped, alloyed or partly covered metal was among them."], "members": [{"member": "Cu", "note": "Its own record lists a doubt, and the adatom is only metastable on the surface. In r²SCAN+rVV10, PBEsol and RPBE its slab has a lower, reconstructed top layer, from which any adsorption energy counts.", "r²SCAN+rVV10": 0.341, "PBEsol": 0.285}, {"member": "Mo", "note": "Its own record lists a doubt, and the adatom is only metastable on the surface.", "r²SCAN+rVV10": 0.0, "PBEsol": 0.003, "RPBE": 0.007}], "agreement": {"margin": 0.02, "all methods": {"on_each_member's_sign": {"agree": 1, "disagree": 0, "too_close_to_tell": 1}, "on_each_pair's_order": {"agree": 1, "disagree": 0}}, "PBEsol against r²SCAN+rVV10": {"on_each_member's_sign": {"agree": 1, "disagree": 0, "too_close_to_tell": 1}, "on_each_pair's_order": {"agree": 1, "disagree": 0}, "mean_difference": -0.0265, "mean_absolute_difference_as_percent_of_the_mean_size": 17.3, "mean_absolute_difference_in_changes_between_members_as_percent_of_their_mean_size": 17.3}}}]}